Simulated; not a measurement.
{"formula": "Y8AsTe4S3", "space_group": "R-3m", "property": "plasma frequency and Fermi velocity", "method": {"name": "r²SCAN+rVV10", "program": "The DFT code and BoltzTraP2 26.3.1", "known_error": "In our tests on 28 metals, its plasma frequencies missed the measured ones by 13% in the median and were mostly too high, most of all in the magnets Fe and FeSn, at 1.7 and 2.6 times the measured."}, "notes": ["BoltzTraP2 interpolated the bands from 189 irreducible k-points. The sums over the Fermi surface are at 300 K, without spin–orbit coupling. The plasma frequency is Drude's, unscreened. All electrons are taken to have one mean free path λ, which isn't calculated. Correlations that make electrons heavier are left out."], "values": {"plasma_frequency_eV": 2.87, "rms_fermi_velocity_1e5_m_per_s": 5.49, "resistivity_times_mean_free_path_1e-16_ohm_m2": 35.5, "lowest_plasma_frequency_eV": 1.72, "highest_plasma_frequency_eV": 3.3, "resistivity_times_mean_free_path_along_best_axis_1e-16_ohm_m2": 27.4, "resistivity_times_mean_free_path_along_worst_axis_1e-16_ohm_m2": 87.0}, "structure": {"cell": {"a": 8.182, "c": 20.911}, "sites": [["Y", "6c", 0, 0, 0.2654], ["Y", "18h", 0.1643, 0.8357, 0.5975], ["As", "3a", 0, 0, 0], ["Te", "3b", 0, 0, 0.5], ["Te", "9d", 0.5, 0, 0.5], ["S", "9e", 0.5, 0, 0]], "relaxed_in": "r²SCAN+rVV10", "starting_structure": "a calculated one from the Alexandria database"}, "ground_state": {"method": "r²SCAN+rVV10", "program": "dft", "energy_above_hull_meV_per_atom": 32, "magnetic_order": "none"}, "notes_on_the_results": {"notes": ["The plasma frequency is 3.30 eV in the ab plane and 1.72 along c, with a root mean square of 2.87. On their own k-mesh, these sums have 0.27 states per eV and atom at the Fermi level.", "The resistivity times λ is 27.4 × 10⁻¹⁶ Ω m² in the ab plane and 87.0 along c, with a harmonic mean of 35.5."]}, "run_times": {"this_property": ["r²SCAN+rVV10 single point with band energies, 5 runs (16 atoms, 5×5×5 k-mesh): from 8 s (bands at 32 k-points) to 44 s (bands at 320 k-points) on 16 vCPUs, summing to 2.0 min.", "BoltzTraP2, band interpolation and Boltzmann transport, 3 runs (16 atoms): from 3 s (6 bands, 32 irreducible k-points) to 4 s (7 bands, 189 irreducible k-points) on 4 vCPUs (Intel Xeon), summing to 10 s.", "Together these used 33 vCPU-minutes."]}}